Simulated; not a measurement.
{"reaction": "SiCl3(OAc) → SiCl3 + OAc", "what": "Loss of OAc from (acetato)trichlorosilane as a radical, in the gas", "ligands": {"OAc": "acetato"}, "about": "Each species is calculated as one uncharged molecule in vacuum, in its lowest form found, whatever its form in a real solid, liquid or vapour. Molecules are chosen to fill series, and some have never been made.", "series": ["Loss of OAc from MCl3(OAc) as a radical, in the gas", "Loss of X from SiCl3X as a radical, in the gas", "Loss of OAc from Si(OAc)Z3 as a radical, in the gas"], "method": {"program": "The DFT code, in Gaussian basis sets, with all electrons and scalar relativity (X2C).", "structures": "Shapes, conformers and spins were searched with the learned potential OrbMol-v2. The lowest few of each spin were then relaxed in PBE0-D3(BJ), which also gave the harmonic vibrations. That used x2c-TZVPPall on C and H, and the energies' basis on other atoms.", "energies": "Single points on those structures, each with a search for lower electronic states, in x2c-TZVPPall (quadruple zeta from K on) with added diffuse functions, and with no counterpoise correction. Open shells are unrestricted, and so is a singlet where that lowers it. Each species has the spin that is lowest in ωB97M-V, which is the main method. ωB97M(2) is a double hybrid.", "CCSD(T)": "On restricted Hartree–Fock orbitals, in x2c-TZVPPall, plus MP2's change on going to x2c-QZVPPall with added diffuse functions. Hf to Hg instead have cc-pwCVTZ-PP and cc-pwCVQZ-PP, with core potentials. The valence is correlated, with any shells just under it, and the rest is frozen. It isn't extrapolated to a complete basis. Where CCSD(T)'s reference wasn't Hartree–Fock's lowest determinant, both runs of MP2 kept that reference, by maximum overlap. ", "thermal_terms": "An ideal gas at 1 bar, of rigid rotors with PBE0-D3(BJ)'s unscaled harmonic vibrations. The entropy of modes under about 100 cm⁻¹ is damped by Grimme's formula. Only one conformer counts, so entropies and free energies of floppy molecules are rough. All the methods share these terms, and the spin–orbit shift.", "charges_and_bond_orders": "Intrinsic charges and spin populations come from the DFT code's own form of intrinsic atomic orbitals, and bond orders are Wiberg–Mayer indices in similar orbitals.", "spin_orbit_coupling": "Only degenerate radicals' first-order lowering is counted, from their PBE0 orbitals, or for a free atom from the DFT code's built-in PBE atom."}, "check_against_measurements": "This reaction counts as unchecked, as the check had too few cases like it. On 36 measured main-group bond enthalpies (nearly all to H, halogens or alkyls, and none of them to Ga or In), ωB97M-V is off by a mean of 10 kJ/mol (3.1%), and passes the marks that were set beforehand.", "check_of_the_search": "Of 139 random reactions that were searched again, with 2.5 times the effort and other random starts, 0 of 263 species and 2 of 32 saddles came out over 4 kJ/mol lower. The largest fall in a barrier was 41 kJ/mol (13%). The reaction enthalpies moved by a mean of 0.1 kJ/mol (0.04%). That leaves out 1 whose repeat hadn't ended.", "doubts": ["Some of these results are doubtful; see the notes after them."], "products_less_reactants": {"enthalpy_at_298_K_kJ_per_mol": {"ωB97M-V": 495.1, "PBE0-D3(BJ)": 452.6, "r²SCAN-D4": 434.7, "ωB97M(2)": 490.6, "CCSD(T)": 491.9}, "agreement": "The 5 values agree on its sign. They span 60 kJ/mol, or 12% of ωB97M-V's.", "its_parts_kJ_per_mol": {"ωB97M-V electronic energy": 507.2, "spin–orbit shift": 0.0, "PBE0-D3(BJ) zero-point energy": -13.6, "heating to 298 K": 1.5}, "PBE0-D3(BJ)_entropy_at_298_K_J_per_mol_K": 186, "ωB97M-V_Gibbs_energy_at_1_bar_kJ_per_mol": {"298 K": 440, "500 K": 401, "700 K": 362}, "D3(BJ)_dispersion's_part_of_PBE0's_value_kJ_per_mol": 11.1}, "the_broken_bond_in_PBE0-D3(BJ)": {"ligand": "OAc", "binds": "by 1 of its 2 possible donor atoms", "distances_Å": {"Si–O": [1.649, 2.922]}, "sum_of_those_bonds'_orders": 0.73, "relaxed_force_constant_N_per_m": 406, "ligand's_intrinsic_charge_e": -0.46, "ligand's_Bader_charge_e": -0.82, "electronic_energy_to_part_the_unrelaxed_fragments_kJ_per_mol": 484, "their_relaxation_afterwards_kJ_per_mol": {"the rest": -2, "the ligand": -19}}, "ceilings_on_the_rate": {"method": "A rough ceiling, as no path was searched: the equilibrium constant, times the rate at which the two products would rejoin if every collision of hard spheres 5 Å across did so, and at most kT/h. A barrier to rejoining, a change of spin or the need to line up makes the real rate lower, perhaps by powers of ten. It's the forward rate alone, in the high-pressure limit, so a small molecule at a reactor's pressure can be far slower, and a surface far faster. The rates aren't checked against measurements, and an error of 10 kJ/mol changes one 8-fold at 300 °C. The methods share their entropies, whose error can be tenfold too, and isn't in the spread.", "200 °C": {"log10_of_the_rate_per_s": {"ωB97M-V": -35.0, "PBE0-D3(BJ)": -30.3, "r²SCAN-D4": -28.4, "ωB97M(2)": -34.5, "CCSD(T)": -34.7}, "spread_across_methods_in_powers_of_ten": 6.7, "in_ωB97M-V": {"set_by": "the products' parting", "ΔH_kJ_per_mol": 494, "log10_of_the_prefactor_of_exp(−ΔH/RT)_per_s": 19.5}}, "300 °C": {"log10_of_the_rate_per_s": {"ωB97M-V": -25.5, "PBE0-D3(BJ)": -21.6, "r²SCAN-D4": -20.0, "ωB97M(2)": -25.1, "CCSD(T)": -25.2}, "spread_across_methods_in_powers_of_ten": 5.5, "in_ωB97M-V": {"set_by": "the products' parting", "ΔH_kJ_per_mol": 493, "log10_of_the_prefactor_of_exp(−ΔH/RT)_per_s": 19.4}}, "400 °C": {"log10_of_the_rate_per_s": {"ωB97M-V": -18.8, "PBE0-D3(BJ)": -15.5, "r²SCAN-D4": -14.1, "ωB97M(2)": -18.5, "CCSD(T)": -18.6}, "spread_across_methods_in_powers_of_ten": 4.7, "in_ωB97M-V": {"set_by": "the products' parting", "ΔH_kJ_per_mol": 492, "log10_of_the_prefactor_of_exp(−ΔH/RT)_per_s": 19.3}}}, "species": [{"species": "SiCl3(OAc)", "name": "(acetato)trichlorosilane", "formula": "C2H3Cl3O2Si", "spin": "singlet", "starts_relaxed": {"by the learned potential": 32, "by DFT, until clearly higher": 2}, "in_PBE0-D3(BJ)": {"bonds_to_the_centre": [{"ligand": "Cl", "count": 3, "distances_Å": {"Si–Cl": 2.018}, "bond_order": 0.92, "relaxed_force_constant_N_per_m": 311, "ligand's_intrinsic_charge_e": -0.28}, {"ligand": "OAc", "count": 1, "binds": "by 1 of its 2 possible donor atoms", "distances_Å": {"Si–O": [1.649, 2.922]}, "sum_of_those_bonds'_orders": 0.73, "relaxed_force_constant_N_per_m": 406, "ligand's_intrinsic_charge_e": -0.46}], "angles_degrees": {"Cl–Si–Cl": [109, 111], "Cl–Si–O": [104, 111, 112]}, "centre's_charge_e": {"intrinsic": 1.31, "Bader": 3.05}, "dipole_moment_D": 2.51, "highest_filled_level_eV": -8.63, "orbital_gap_eV": 8.02, "zero_point_energy_kJ_per_mol": 151.7, "entropy_at_298_K_J_per_mol_K": 419, "strongest_harmonic_infrared_bands_[cm⁻¹,km/mol]": [[636, 207], [968, 124], [1029, 177], [1245, 453], [1848, 226]], "atoms_Å": "Si 0.000 0.000 0.000; Cl -1.033 -1.574 -0.726; Cl 1.271 0.680 -1.417; Cl -1.252 1.484 0.550; O -0.646 -1.137 2.613; C 0.520 -0.967 2.415; C 1.635 -1.275 3.356; O 0.986 -0.445 1.245; H 2.329 -1.973 2.887; H 2.193 -0.362 3.571; H 1.236 -1.697 4.274"}}, {"species": "SiCl3", "name": "silicon trichloride", "formula": "Cl3Si", "spin": "doublet", "⟨S²⟩_in_ωB97M-V": 0.752, "starts_relaxed": {"by the learned potential": 16, "by DFT, until clearly higher": 3}, "in_PBE0-D3(BJ)": {"bonds_to_the_centre": [{"ligand": "Cl", "count": 3, "distances_Å": {"Si–Cl": 2.043}, "bond_order": 0.97, "relaxed_force_constant_N_per_m": 277, "ligand's_intrinsic_charge_e": -0.28}], "angles_degrees": {"Cl–Si–Cl": [109]}, "centre's_charge_e": {"intrinsic": 0.83, "Bader": 2.2}, "centre's_intrinsic_spin_population": 0.73, "dipole_moment_D": 0.56, "highest_filled_level_eV": -7.11, "orbital_gap_eV": 3.62, "zero_point_energy_kJ_per_mol": 13.2, "entropy_at_298_K_J_per_mol_K": 320, "strongest_harmonic_infrared_bands_[cm⁻¹,km/mol]": [[162, 2], [237, 5], [470, 19], [586, 336]], "atoms_Å": "Si 0.000 0.000 0.000; Cl 1.492 -1.090 -0.872; Cl 0.584 1.951 0.158; Cl -0.384 -0.747 1.862"}}, {"species": "OAc", "name": "the neutral radical of the acetato ligand", "formula": "C2H3O2", "smiles": "CC([O])=O", "spin": "doublet", "⟨S²⟩_in_ωB97M-V": 0.757}], "notes_on_the_results": {"doubts": ["The DFT code warned of OAc in CCSD(T) (other roots, reference not lowest), so that method's value is less sure."]}, "run_times": ["search over shapes, conformers and spins, with the learned potential OrbMol-v2, 3 runs (4 to 11 atoms): 11 to 66 s each on 4 vCPUs (AMD EPYC).", "PBE0-D3(BJ) relaxations and vibrations, in the DFT code (11 atoms): 152 s on 8 vCPUs (AMD EPYC).", "single points in four functionals, with PBE0's charges and bond orders, in the DFT code (11 atoms): 72 s on 8 vCPUs (AMD EPYC).", "PBE0-D3(BJ) relaxations and vibrations, in the DFT code, 2 runs (4 to 7 atoms): 69 to 73 s each on 4 vCPUs (AMD EPYC).", "single points in four functionals, with PBE0's charges and bond orders, in the DFT code, 2 runs (4 to 7 atoms): 15 to 21 s each on 4 vCPUs (AMD EPYC).", "CCSD(T) in a triple-zeta basis, and MP2 in a quadruple-zeta one, in the DFT code (11 atoms): 137 s on 16 vCPUs (AMD EPYC).", "CCSD(T) in a triple-zeta basis, and MP2 in a quadruple-zeta one, in the DFT code, 3 runs (4 to 7 atoms): 19 to 77 s each on 8 vCPUs (AMD EPYC, Intel Xeon).", "PBE0-D3(BJ) single points of the two unrelaxed fragments, in the DFT code (4 atoms): 8 s on 4 vCPUs (AMD EPYC)."]}